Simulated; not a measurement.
{"formula": "CaAg2Au10", "space_group": "Fmmm", "property": "relaxed structure and formation energy", "method": {"name": "r²SCAN", "program": "dft", "known_error": "On alloys and other crystals with few anions or none in our tests, it missed measured formation enthalpies by 0.05 eV per atom and volumes by 1.5% on average. Its competing phases and elements may have used any of our builds. Put on one zero, their energies agreed within 0.13 meV per atom in nine of ten, but about one magnetic run in fifty ended in another state."}, "notes": ["A learned potential took the relaxation's first steps, and DFT finished it. No distortion of lower symmetry was looked for, except any that an order of spins or orbitals brings, so the crystal may be unstable against one.", "The values with spin–orbit coupling rest on a further run, with no atom moved. All the others leave it out.", "The hull is built from a list of measured and predicted phases of these elements, in the same method. Most of those were relaxed by a learned potential and then loosely by DFT, which in a few left the potential's cell as it was.", "In our tests the cohesive energies of 22 transition metals missed by 0.4 eV per atom on average, and a compound carries its elements' errors in proportion.", "The states at the Fermi level are averaged over about 0.1 eV.", "A label such as Au1 counts that element's sites, in the structure's order.", "The formation energy is relative to fcc Ca, fcc Ag and fcc Au.", "Our list of phases has no other structure of this formula, so none was compared."], "structure": {"cell": {"a": 5.633, "b": 13.196, "c": 13.354}, "sites": [["Ca", "4a", 0, 0, 0], ["Ag", "8e", 0.25, 0.25, 0], ["Au", "8d", 0.25, 0, 0.25], ["Au", "16m", 0, 0.1082, 0.393], ["Au", "16m", 0, 0.1743, 0.1714]], "relaxed_in": "r²SCAN", "before_relaxation": {"source": "a calculated one from the Alexandria database", "space_group": "Fmmm", "cell": {"a": 5.557, "b": 13.485, "c": 13.634}, "sites": [["Ca", "4a", 0, 0, 0], ["Ag", "8e", 0.25, 0.25, 0], ["Au", "8d", 0.25, 0, 0.25], ["Au", "16m", 0, 0.1071, 0.394], ["Au", "16m", 0, 0.1759, 0.1727]]}}, "values": {"formation_energy_eV_per_atom": -0.177, "energy_above_hull_meV_per_atom": 62, "cohesive_energy_eV_per_atom": 3.41, "band_gap_eV": 0.0, "states_at_fermi_level_per_eV_per_atom": 0.24, "unenhanced_sommerfeld_coefficient_mJ_per_K2_per_mol_of_atoms": 0.56, "density_g_per_cm3": 14.89, "volume_Å3_per_atom": 19.09, "magnetic_order": "none", "formation_energy_with_spin_orbit_eV_per_atom": -0.172, "band_gap_with_spin_orbit_eV": 0.0, "states_at_fermi_level_with_spin_orbit_per_eV_per_atom": 0.24, "dimensions_of_bonding": 3, "is_polar": false, "nearest_neighbours_Å": {"Ag–Au": 2.74, "Au–Au": 2.77, "Ca–Au": 3.25}, "neighbours": {"Ca": "16 Au (4 at 3.25, 8 at 3.47 and 4 at 3.62 Å) and 4 Ag at 3.59 Å", "Ag": "8 Au (4 at 2.74 and 4 at 2.87 Å), 2 Ag at 2.82 Å and 2 Ca at 3.59 Å [icosahedron]", "Au1": "10 Au (4 at 2.77, 2 at 2.82 and 4 at 2.89 Å) and 2 Ca at 3.62 Å [icosahedron]", "Au2": "2 Ag at 2.74 Å, 8 Au at 2.77 to 3.09 Å and 2 Ca at 3.47 Å [distorted icosahedron]", "Au3": "2 Ag at 2.87 Å, 11 Au at 2.89 to 3.51 Å and 1 Ca at 3.25 Å"}, "lowest_mixture_of_other_formulas": [{"formula": "CaAu6", "space_group": "C2/c", "share_of_atoms": 0.538, "formation_energy_eV_per_atom": -0.388, "structure_is_from": "OQMD"}, {"formula": "Ag2Au3", "space_group": "P4/m", "share_of_atoms": 0.256, "formation_energy_eV_per_atom": -0.071, "structure_is_from": "OQMD"}, {"formula": "AgAu3", "space_group": "Pm-3m", "share_of_atoms": 0.205, "formation_energy_eV_per_atom": -0.06, "structure_is_from": "the Materials Project"}], "energy_above_that_mixture_meV_per_atom": 62}, "notes_on_the_results": {"notes": ["No lower state came from starting with parallel spins."]}, "run_times": {"relaxation_and_ground_state": ["The learned potential PET-MAD, first guess at the structure, which DFT may not use (13 atoms): 15 s on 4 vCPUs (AMD EPYC).", "r²SCAN single point, 2 runs (13 atoms): 25 s (45 k-points, spin-polarised) and 25 s (160 k-points, light settings) on 4 vCPUs (Intel Xeon).", "r²SCAN single point, 3 runs (13 atoms): from 12 s to 18 s (both of those: 160 k-points, spin-polarised, light settings) on 16 vCPUs (Intel Xeon), summing to 44 s.", "r²SCAN relaxation (13 atoms, 160 k-points, 5 steps): 20 s on 16 vCPUs (Intel Xeon).", "r²SCAN single point with band energies (13 atoms, 180 k-points, bands at 160 k-points): 27 s on 16 vCPUs (Intel Xeon).", "r²SCAN single point with density of states (13 atoms, 81 k-points, 648-point k-mesh for the density of states): 23 s on 16 vCPUs (Intel Xeon).", "r²SCAN+SOC single point with density of states (13 atoms, 81 k-points, 648-point k-mesh for the density of states): 62 s on 16 vCPUs (Intel Xeon).", "Together these used 51 vCPU-minutes."]}}